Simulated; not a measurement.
{"material": "amorphous SiO₂/largely crystalline HfO₂ with an oxide layer of 50% Ta and 50% Zr, at 10.9×10¹⁴ cations/cm²", "family": "thinner and thicker dipole layers between amorphous silica and largely crystalline hafnia", "design": {"dopant": "Ta", "codopant": "Zr", "share": 50, "cations": 12}, "added_cations_1e14_per_cm2": {"Ta": 5.44, "Zr": 5.44}, "method": "Learned potentials made this structure. NEP89 quenched the two films, and PET-MAD relaxed them, and then, with every mass set to 25 u, melted the middle of the stack at 5000 K, held it at 3200 K for 4.5 ps, cooled it to 1400 K in 9 ps and then to 100 K, and relaxed it. r²SCAN at 500 eV (PAW, Γ point, dipole correction) then relaxed it for up to 12 steps, towards 0.12 eV/Å. Atoms tagged 0 stayed where the potentials put them, and those tagged 2 moved as one body. The undoped stacks' and crystalline oxides' values were calculated beforehand in the DFT code, with the same PAW files. A threshold shift is the vacuum step of a blank, which is the same stack with a layer of HfO₂, less this stack's. The blank's layer has as many cations as this one. What HSE06 adds to the blank is taken from a blank with eight. No cell was tested for whether bonds still join the silica to the hafnia.", "check_against_measurements": "At this dose the method failed its check. With La, Al and Y, mean shifts from the blank were 0.37 V off, where predicting no shift gives 0.29, though the three came out in the measured order. From the stack with no layer, which wasn't the check's zero, they were 0.20 V off. The measured values were interpolated or scaled from other doses, and the other elements and quantities are unchecked at this one. Measured with Ta alone, in other stacks: about +0.1 V from a cap of unknown dose (Sato et al., VLSI Symposium 2008). No measured shift was compared for Zr.", "limits": "There is no silicon channel, gate metal or fixed charge, and the layer was put at the interface by hand. The potentials have no explicit long-range electrostatics. PET-MAD's energies favour large dipoles more than r²SCAN's do, so it probably exaggerates differences between layers. The slab's free faces can set its gap. The melt's height is fixed by an assumed volume for each oxide, which the added thickness mostly repeats.", "note": "This is one small glass. Its step scatters from glass to glass by 0.6 to 1.2 V, depending on the layer, so only the mean of many is a prediction. A state's shares are as the DFT code divides it among the atoms, and another division would give other shares.", "zero_of_the_shifts": "The blank only adds HfO₂ to HfO₂, which should shift nothing, yet its vacuum step lies 0.41 ± 0.05 V from that of the stack with no layer, for an unknown cause. So the zero of these shifts is unsure by about that much, and those from the blank were mostly more negative than the measured ones. This layer's mean shift is negative from the blank and positive from the stack with no layer, so the calculation doesn't show which way it moves a threshold.", "threshold_shift_of_all_cells_V": {"mean": -0.177, "standard_error": 0.065, "cells": 128, "mean_from_the_stack_with_no_layer": 0.232}, "r2SCAN": {"vacuum_step_hafnia_less_silica_eV": -0.528, "slab_gap_eV": 3.861, "highest_filled_state_shares": {"O": 0.94, "Si": 0.0, "Hf": 0.05, "Ta": 0.0, "Zr": 0.0}, "lowest_empty_state_shares": {"O": 0.37, "Si": 0.01, "Hf": 0.14, "Ta": 0.23, "Zr": 0.25}, "threshold_shift_V": -0.033, "largest_force_left_eV_per_angstrom": 0.099, "dopants": {"Ta": {"effective_coordination_number": 5.21, "oxygen_bond_angstrom": 1.947, "share_of_its_oxygens_on_Si": 0.33, "share_of_its_oxygens_on_Hf": 0.37}, "Zr": {"effective_coordination_number": 5.47, "oxygen_bond_angstrom": 2.09, "share_of_its_oxygens_on_Si": 0.17, "share_of_its_oxygens_on_Hf": 0.66}}, "Si_O_Si_bridges": 41, "oxygens_on_one_Si": 14, "O_O_bonds": 0}, "structure_from_the_learned_potentials": {"cell_angstrom": [10.5, 10.5, 31.0], "elements": "O O Si Si Si O O O Si O O Si O O Si O Si O Si Si O O O O O Si O Si O O O O Si O Si Si O O Si O O O O Si O O O O O O Si O O Si O O O O O O Si O Si O Si Si O O O Si Si O O O O O O O Hf O O Hf O Hf O Hf Hf O Hf O Hf Hf O O Hf O O O Hf O O O O O O Hf O O Hf O O Hf O O Hf O Hf O Hf O Hf Hf Hf O Hf O Hf O O O Hf O O O O O O O O O Hf O O Hf O O Ta O Zr O O O O O O O O O O O O O Ta O Ta O Zr O Zr Zr Zr O O Ta Ta O O Ta O O O Zr O", "tags": "111000111001100110111010000111100000001000100111101011110011111010111000221111211121221112211211222122211221112111112111122122111212121122111112111111111111111111111111111111111111111", "positions_angstrom": [[4.813, 9.111, 10.501], [8.946, 1.467, 10.616], [1.92, 8.74, 14.575], [5.177, 0.056, 6.827], [10.236, 8.836, 7.213], [8.065, 0.122, 8.526], [4.144, 4.319, 12.9], [2.795, 7.474, 11.214], [6.558, 1.7, 13.821], [1.141, 4.42, 7.606], [4.697, 5.555, 5.646], [3.072, 4.023, 14.059], [9.875, 6.046, 12.339], [2.021, 5.082, 5.242], [1.091, 3.98, 6.04], [1.511, 10.118, 15.378], [4.403, 7.653, 10.994], [6.965, 6.523, 6.79], [7.923, 0.34, 10.119], [4.796, 5.03, 9.437], [1.296, 6.628, 9.281], [5.476, 10.496, 8.39], [8.433, 7.085, 9.196], [4.266, 1.364, 6.428], [8.49, 2.088, 6.797], [3.159, 6.142, 5.772], [2.283, 10.496, 5.456], [5.066, 0.082, 9.94], [0.008, 8.047, 10.942], [2.006, 7.43, 15.554], [4.914, 6.599, 9.863], [9.384, 10.019, 6.417], [2.674, 8.983, 5.97], [4.204, 9.258, 6.548], [2.622, 1.268, 6.44], [8.585, 3.684, 6.453], [8.774, 4.814, 7.634], [2.877, 6.382, 7.359], [2.193, 0.507, 9.569], [6.706, 0.15, 6.221], [2.934, 7.616, 5.088], [1.292, 8.655, 6.802], [2.037, 9.38, 9.711], [8.154, 0.487, 6.948], [1.854, 2.555, 5.862], [8.318, 9.347, 10.676], [3.2, 4.676, 9.293], [10.298, 2.284, 12.766], [5.484, 4.207, 10.65], [9.471, 7.399, 7.02], [5.617, 4.161, 12.277], [7.084, 4.106, 5.863], [4.269, 7.443, 17.043], [10.337, 2.101, 11.136], [6.419, 0.714, 10.584], [5.882, 7.546, 14.798], [10.009, 3.853, 5.607], [5.543, 4.683, 8.01], [3.329, 8.974, 13.855], [0.896, 8.498, 13.35], [9.284, 8.339, 9.853], [9.273, 4.291, 14.31], [1.549, 7.916, 10.278], [2.164, 1.002, 8.0], [6.351, 6.918, 13.326], [2.068, 5.464, 8.423], [5.134, 7.485, 12.413], [3.68, 0.909, 10.13], [6.353, 2.792, 12.647], [8.352, 6.4, 7.652], [6.032, 5.204, 6.536], [10.206, 9.215, 8.793], [9.424, 3.199, 24.267], [1.918, 10.06, 23.648], [9.516, 2.142, 22.06], [4.642, 1.092, 22.189], [3.615, 2.409, 16.903], [3.815, 7.507, 19.843], [3.36, 8.46, 24.097], [3.092, 2.424, 14.345], [10.074, 5.106, 22.268], [7.995, 5.941, 21.182], [10.002, 8.544, 25.912], [5.915, 3.599, 23.03], [1.949, 1.465, 25.573], [3.13, 1.424, 23.91], [4.826, 7.36, 21.501], [4.914, 5.542, 23.034], [5.398, 4.3, 19.273], [4.178, 3.242, 24.063], [8.735, 1.281, 24.063], [1.488, 10.077, 21.533], [0.766, 8.243, 20.894], [6.859, 4.616, 24.808], [6.032, 10.224, 22.964], [6.48, 8.24, 18.527], [9.815, 6.894, 24.026], [7.261, 7.607, 25.838], [5.986, 6.48, 24.887], [6.337, 5.564, 18.059], [9.929, 10.035, 23.772], [1.553, 3.416, 23.774], [2.03, 8.512, 25.727], [6.931, 1.818, 23.224], [3.752, 4.936, 18.23], [0.675, 6.786, 25.487], [1.772, 6.675, 23.788], [1.96, 1.575, 22.163], [2.48, 3.273, 18.37], [3.035, 10.293, 20.308], [1.941, 4.891, 25.796], [4.833, 1.15, 20.193], [6.987, 0.766, 20.272], [8.052, 7.64, 16.494], [7.465, 9.229, 20.119], [8.28, 4.472, 19.848], [8.768, 5.103, 24.028], [7.748, 4.235, 22.374], [0.816, 3.179, 21.848], [10.45, 3.724, 10.856], [1.076, 6.415, 21.779], [3.072, 5.036, 24.088], [0.56, 3.248, 25.468], [0.06, 0.35, 20.491], [8.431, 8.403, 24.433], [9.944, 1.283, 25.755], [10.48, 7.761, 18.987], [2.339, 4.906, 21.948], [6.079, 5.958, 20.653], [7.428, 10.197, 24.431], [10.357, 0.612, 18.535], [9.965, 5.074, 25.808], [7.778, 9.309, 22.126], [5.445, 8.251, 23.65], [7.53, 6.703, 23.242], [3.037, 8.027, 22.21], [3.99, 6.627, 25.148], [4.356, 10.384, 24.335], [9.155, 3.857, 16.79], [9.03, 9.45, 18.45], [8.382, 9.622, 16.26], [5.556, 9.187, 21.068], [1.013, 3.359, 19.838], [0.736, 10.133, 25.361], [3.777, 2.821, 19.809], [6.484, 10.103, 16.148], [2.698, 6.146, 16.84], [3.977, 0.182, 15.812], [8.035, 2.512, 20.723], [9.919, 6.738, 14.833], [1.348, 4.685, 17.399], [7.743, 7.61, 12.928], [1.658, 4.51, 13.367], [9.095, 9.242, 14.492], [1.84, 7.175, 18.184], [5.767, 0.346, 13.398], [8.115, 1.354, 14.05], [3.249, 4.96, 15.372], [0.76, 2.287, 15.239], [7.072, 5.542, 15.711], [0.287, 5.911, 19.942], [1.448, 1.57, 17.637], [8.85, 5.64, 15.973], [9.26, 2.301, 19.12], [10.442, 4.338, 12.721], [6.086, 2.286, 15.268], [10.016, 4.356, 18.658], [5.948, 3.171, 21.002], [5.055, 9.478, 14.568], [9.34, 2.379, 15.213], [5.4, 1.358, 16.898], [9.272, 0.896, 16.697], [6.495, 5.357, 12.937], [2.303, 1.354, 15.767], [9.635, 7.788, 13.337], [9.613, 6.211, 17.721], [1.176, 9.455, 18.433], [6.237, 7.085, 17.053], [6.002, 2.573, 18.435], [8.681, 7.554, 20.24], [4.668, 0.028, 18.446], [3.22, 8.946, 18.691], [1.063, 1.269, 10.454]]}, "structure_after_r2SCAN": {"cell_angstrom": [10.5, 10.5, 31.0], "elements": "O O Si Si Si O O O Si O O Si O O Si O Si O Si Si O O O O O Si O Si O O O O Si O Si Si O O Si O O O O Si O O O O O O Si O O Si O O O O O O Si O Si O Si Si O O O Si Si O O O O O O O Hf O O Hf O Hf O Hf Hf O Hf O Hf Hf O O Hf O O O Hf O O O O O O Hf O O Hf O O Hf O O Hf O Hf O Hf O Hf Hf Hf O Hf O Hf O O O Hf O O O O O O O O O Hf O O Hf O O Ta O Zr O O O O O O O O O O O O O Ta O Ta O Zr O Zr Zr Zr O O Ta Ta O O Ta O O O Zr O", "tags": "111000111001100110111010000111100000001000100111101011110011111010111000221111211121221112211211222122211221112111112111122122111212121122111112111111111111111111111111111111111111111", "positions_angstrom": [[4.892, 8.968, 10.386], [8.949, 1.399, 10.606], [2.088, 8.069, 14.723], [5.177, 0.056, 6.827], [10.236, 8.836, 7.213], [8.065, 0.122, 8.526], [4.202, 3.902, 12.836], [2.898, 7.42, 11.219], [6.646, 1.271, 13.681], [1.141, 4.42, 7.606], [4.697, 5.555, 5.646], [3.218, 3.529, 14.048], [10.143, 5.69, 12.174], [2.021, 5.082, 5.242], [1.091, 3.98, 6.04], [1.735, 9.485, 15.467], [4.514, 7.547, 10.991], [6.965, 6.523, 6.79], [7.931, 0.269, 10.121], [4.795, 4.876, 9.446], [1.302, 6.573, 9.316], [5.476, 10.496, 8.39], [8.478, 7.051, 9.205], [4.266, 1.364, 6.428], [8.49, 2.088, 6.797], [3.159, 6.142, 5.772], [2.283, 10.496, 5.456], [5.091, -0.014, 9.94], [0.081, 8.011, 10.962], [2.006, 6.766, 15.712], [5.003, 6.4, 9.967], [9.384, 10.019, 6.417], [2.674, 8.983, 5.97], [4.204, 9.258, 6.548], [2.622, 1.268, 6.44], [8.585, 3.684, 6.453], [8.774, 4.814, 7.634], [2.877, 6.382, 7.359], [2.236, 0.36, 9.516], [6.706, 0.15, 6.221], [2.934, 7.616, 5.088], [1.292, 8.655, 6.802], [2.131, 9.224, 9.575], [8.154, 0.487, 6.948], [1.854, 2.555, 5.862], [8.343, 9.288, 10.67], [3.189, 4.632, 9.269], [10.415, 1.935, 12.744], [5.443, 3.879, 10.545], [9.471, 7.399, 7.02], [5.654, 3.799, 12.168], [7.084, 4.106, 5.863], [4.428, 6.78, 16.964], [10.407, 1.837, 11.122], [6.427, 0.618, 10.592], [6.202, 7.088, 14.672], [10.009, 3.853, 5.607], [5.543, 4.683, 8.01], [3.544, 8.14, 14.087], [1.115, 7.948, 13.429], [9.334, 8.301, 9.869], [9.384, 3.778, 14.232], [1.629, 7.842, 10.293], [2.164, 1.002, 8.0], [6.564, 6.604, 13.134], [2.068, 5.464, 8.423], [5.373, 7.455, 12.366], [3.686, 0.77, 10.152], [6.424, 2.472, 12.606], [8.352, 6.4, 7.652], [6.032, 5.204, 6.536], [10.206, 9.215, 8.793], [9.724, 2.404, 24.149], [2.218, 9.264, 23.53], [9.786, 1.349, 21.933], [4.921, 0.359, 22.106], [3.8, 1.82, 16.824], [4.218, 6.766, 19.749], [3.661, 7.664, 23.978], [3.217, 1.931, 14.278], [10.429, 4.277, 22.229], [8.489, 5.164, 21.003], [10.303, 7.748, 25.793], [6.219, 2.836, 22.925], [2.249, 0.669, 25.455], [3.43, 0.628, 23.792], [5.2, 6.581, 21.42], [5.22, 4.744, 22.922], [5.692, 3.652, 19.222], [4.478, 2.446, 23.944], [9.035, 0.485, 23.944], [1.677, 9.353, 21.441], [1.048, 7.481, 20.82], [7.159, 3.82, 24.689], [6.324, 9.477, 22.86], [6.679, 7.68, 18.34], [10.115, 6.098, 23.907], [7.561, 6.811, 25.72], [6.286, 5.684, 24.768], [6.521, 4.975, 17.982], [10.229, 9.239, 23.653], [1.854, 2.62, 23.655], [2.33, 7.716, 25.608], [7.236, 1.046, 23.108], [3.983, 4.257, 18.23], [0.975, 5.99, 25.368], [2.072, 5.88, 23.67], [2.214, 0.799, 22.059], [2.733, 2.608, 18.369], [3.281, 9.509, 20.287], [2.241, 4.095, 25.678], [5.062, 0.446, 20.108], [7.201, 0.086, 20.117], [8.258, 6.976, 16.436], [7.687, 8.563, 19.993], [8.433, 3.697, 19.654], [9.068, 4.308, 23.909], [8.061, 3.473, 22.223], [1.064, 2.41, 21.757], [10.676, 3.426, 10.864], [1.419, 5.65, 21.686], [3.372, 4.24, 23.969], [0.861, 2.452, 25.349], [0.303, -0.392, 20.326], [8.731, 7.607, 24.315], [10.245, 0.487, 25.636], [10.667, 7.074, 18.915], [2.639, 4.126, 21.79], [6.492, 5.233, 20.589], [7.728, 9.401, 24.312], [10.596, -0.085, 18.375], [10.265, 4.278, 25.69], [8.075, 8.674, 21.983], [5.745, 7.456, 23.531], [7.854, 5.942, 23.122], [3.365, 7.121, 22.116], [4.291, 5.831, 25.03], [4.656, 9.588, 24.216], [9.309, 3.226, 16.662], [9.261, 8.779, 18.318], [8.502, 8.986, 16.25], [5.836, 8.461, 20.984], [1.209, 2.712, 19.76], [1.037, 9.337, 25.242], [4.013, 2.108, 19.784], [6.634, 9.533, 16.01], [2.873, 5.466, 16.885], [4.19, -0.297, 15.593], [8.288, 1.776, 20.623], [9.995, 6.177, 14.699], [1.562, 3.979, 17.348], [7.974, 7.203, 12.671], [1.78, 4.105, 13.494], [9.233, 8.713, 14.471], [2.077, 6.392, 18.354], [5.813, -0.05, 13.231], [8.212, 0.896, 13.796], [3.506, 4.394, 15.384], [0.884, 1.584, 15.148], [7.201, 4.942, 15.618], [0.188, 5.197, 19.978], [1.666, 0.944, 17.565], [8.986, 5.05, 15.887], [9.518, 1.578, 19.002], [10.611, 3.998, 12.731], [6.273, 1.757, 15.193], [10.216, 3.63, 18.513], [6.212, 2.433, 20.902], [5.259, 8.975, 14.398], [9.477, 1.771, 15.046], [5.583, 0.775, 16.791], [9.412, 0.267, 16.562], [6.505, 5.071, 12.691], [2.49, 0.778, 15.698], [9.831, 7.341, 13.274], [9.874, 5.543, 17.611], [1.412, 8.723, 18.319], [6.395, 6.456, 16.933], [6.222, 1.95, 18.319], [8.867, 6.924, 20.111], [4.812, -0.604, 18.327], [3.465, 8.217, 18.674], [1.054, 0.937, 10.436]]}, "run_times": ["melt and quench of 2 cells with the learned potential PET-MAD, 64 runs (183 atoms): 2,191 to 5,471 s each on 4 vCPUs (AMD EPYC, Intel Xeon).", "r²SCAN relaxation, 128 runs (183 atoms): 156 to 1,100 s each on 16 vCPUs (AMD EPYC, Intel Xeon).", "HSE06 single point, 4 runs (183 atoms): 549 to 808 s each on 16 vCPUs (AMD EPYC)."]}